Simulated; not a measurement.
{"property": "core-level binding energies and their shifts (XPS)", "surface": "bare Si₀.₅Ge₀.₅(100), with buckled dimers (p(2×2))", "species": "CO2 (carbon dioxide), adsorbed whole. 1 of its O is bonded to 1 Si of the surface; its C is bonded to 1 Ge of the surface.", "structure_from": "r²SCAN+rVV10 in our DFT code relaxed it, after a search with a learned potential. It's the lowest structure found in which the adsorbate stays whole, and its reactions, which may lead lower, weren't searched for. In that functional it lies at -0.76 eV from the clean slab and the free adsorbate.", "series": ["Core levels after adsorption of oxidants on bare Si₀.₅Ge₀.₅(100), with buckled dimers (p(2×2)), changing the oxidant", "Core levels after adsorption of CO2 on the bare (100) faces of group IV, changing the crystal", "Core levels after adsorption of CO2 on Si₀.₅Ge₀.₅(100), changing how the surface is ended"], "slab": "The slab was cut from the bulk crystal, with 7 atomic layers and an H-capped back. The lowest 2 layers and their H are held. Here its cell has 28 Si, 28 Ge, 16 H, 2 O and C in all, on 1.22 nm², which makes 0.82 of the added species per nm². The alloy is one random arrangement, with each layer half Ge and every dimer Si–Ge, whereas Ge gathers at a real face.", "definition": "A binding energy is the energy that takes one electron out of that atom's core shell, with the other electrons relaxed and the nuclei held, as in the main line of an X-ray photoelectron spectrum (XPS). It counts from the clean face's vacuum level, with the substrate's own lines held where they are on the clean face, as spectra are aligned in practice. A measured spectrum counts from the sample's Fermi level, and so lies several eV lower, so it's the distances between the lines here, the substrate's included, that compare with one. A shift is this line less the other, so that a positive one is a higher binding energy. Its initial-state part is the change in the depth of the shell's Kohn–Sham level without a hole, and its final-state part is the rest, which is negative where the hole is better screened. Satellites, multiplets and vibrations are left out.", "method": "Plane-wave PAW DFT in VASP 6.6.1, in r²SCAN, HSE06 and PBEsol, all on that one structure, with a cutoff of 450 eV, real-space projectors, Gaussian smearing of 0.05 eV, a shifted 2×2 mesh, and the Coulomb kernel cut off across the vacuum. The PAW files are Si_GW, Ge_d, H, O and C. Each energy is the difference of two self-consistent total energies, with and without the hole (ΔSCF). The hole is spherical and has no spin, and the rest of the core is frozen. The runs have no spin. The electron leaves the slab. Our own classical correction turns the thin slab, with a hole in every cell, into a thick solid with one hole. It treats the hole as a charge in a layered dielectric (after Komsa and Pasquarello, Phys. Rev. Lett. 110, 095505, 2013), whose permittivity is the slab's own answer to a field in r²SCAN. With a hole the bands' fillings are held, with few or no empty bands, so VASP's warnings of too few bands and of their order are expected. The energy is minimised until a step gains under 3 meV, or for at most 16 steps (twice, if those still gain over 30), in PBEsol from the ground state's orbitals, and then in each other functional from the last one's. That aims at the state which grows out of the ground state, though where the hole pulls an empty level down, electrons can drift into it. Ge's 3d shell is in the valence, so a hole in its 3p shell stands in for one in 3d. HSE06 took one point of that mesh, plus r²SCAN's change from there to the whole mesh. Charges are Bader's, from critic2, and count the hole's own. They're only a rough guide to a shift, since a hole makes its atom's basin swell, and the border between two atoms of one element moves easily. So a species' gain of Bader electrons overstates what the hole draws from the slab, most of all where its atom is bonded to the surface. A bond here is a distance within about 0.4 Å of the sum of two covalent radii.", "scale": "The calculation gives only differences, so each functional is made to match one measured line of each element, which no shift depends on: O 1s at 539.9 eV in H2O gas (as given by Ozaki et al., 2016); C 1s at 290.84 eV in CH4 gas (as given by Wang and Chong, 2025); Ge 3d5/2 at 36.85 eV in GeH4 gas (our estimate from the unresolved doublet's 36.9 eV in Perry and Jolly, 1973, on a later calibration); Si 2p3/2 at 107.1 eV in SiH4 gas (our estimate from the 107.3 eV that Ozaki et al., 2016 give for Si 2p, which we take for the doublet's centre).", "known_errors": "Our lab check was on bare and ended faces of Si, Ge, diamond and SiC, small organic molecules on Si and Ge, and bare III–V faces. r²SCAN missed 31 measured shifts between two lines of one element in one sample by 0.12 eV on average, or 25% of their mean size (HSE06 by 0.12 eV and PBEsol by 0.14 eV), and by 0.6 at most, and had the right sign in 24 of the 25 of 0.2 eV or more. It missed 6 distances between lines of unlike elements by 0.17 eV on average, or 0.06% (HSE06 by 0.16 eV and PBEsol by 0.24 eV), and by 0.3 at most. In a change of those from one species or surface to another it missed by 0.23 eV, or 25% of the changes' mean size. That met our own marks. On the molecules by which we chose the PAW files, r²SCAN's shifts differed on average from those of all-electron PySCF, whose whole core relaxes, by 0.03 eV for O (2%; 8 molecules; 0.05 eV in the final-state part alone), 0.05 eV for C (1%; 10 molecules; 0.03 eV in the final-state part alone), 0.04 eV for Ge (1%; 5 molecules; 0.10 eV in the final-state part alone) and 0.18 eV for Si (7%; 6 molecules; 0.11 eV in the final-state part alone). In tests on a few insulators and semiconductors, a line moved by 0.03 eV on average and 0.16 at most with the holes twice as far apart, at the same coverage (21 holes, in PBEsol); by 0.03 eV on average and 0.10 at most with a thicker slab (9 holes, in PBEsol); by 0.01 eV on average and 0.08 at most with a finer k-mesh (15 holes, in PBEsol); by 0.03 eV on average and 0.13 at most with a cutoff of 600 eV and exact projectors (9 holes, in r²SCAN). Between our thin slabs of one compound, the distance of the substrate's own lines from each other varies by up to about 0.4 eV (0.7 in SrTiO₃). No shift of a surface species from a free molecule was checked against measurements, and such a one also has the error of the face's vacuum level. The lines are for this coverage, and include the field of the species in the other cells. In three PBEsol tests outside metals, a quarter of the coverage moved a line by 0.14 to 0.37 eV, or 14 to 27% of the species' change to the vacuum level. A line also depends on its structure: bonds 0.02 Å shorter moved one molecule's Hf 4f by 0.22 eV.", "substrate": {"about": "Its own lines are of a hole on one atom near the clean slab's middle, which is only 4 Å under its outermost atoms, moved by their initial-state shifts to the mean of that element's atoms there.", "binding_energy_eV": {"Si 2p3/2": {"r²SCAN": 104.21, "HSE06": 104.23, "PBEsol": 104.29}, "Ge 3d5/2": {"r²SCAN": 33.92, "HSE06": 33.94, "PBEsol": 33.93}}, "standard_deviation_of_those_atoms'_levels_in_r²SCAN_eV": {"Si": 0.13, "Ge": 0.08}, "electronic_permittivity_in_the_slab's_middle_in_r²SCAN": 14.0, "change_of_the_vacuum_level_from_the_clean_face's_in_r²SCAN_eV": 0.61}, "lines": [{"line": "O 1s", "atom": "O1", "which_is": "O in CO2, bonded to C, and to Si of the surface", "atoms_like_it_with_itself": 1, "bond_lengths_ang": {"C": [1.37], "surface Si": [1.73]}, "height_over_the_clean_face's_outermost_heavy_atom_ang": 1.1, "binding_energy_eV": {"r²SCAN": 536.54, "HSE06": 536.41, "PBEsol": 536.59}, "shifts": [{"from": "free CO2's O bonded to C", "eV": {"r²SCAN": -4.91, "HSE06": -5.01, "PBEsol": -4.83}, "initial-state_part_in_r²SCAN_eV": -1.01, "final-state_part_in_r²SCAN_eV": -3.9}], "in_r²SCAN": {"bader_charge_without_and_with_the_hole_e": [-1.32, -0.8], "species'_gain_of_bader_electrons_with_the_hole": 0.46, "correction_for_the_hole's_images_already_included_eV": 2.43}}, {"line": "C 1s", "atom": "C2", "which_is": "C in CO2, bonded to 2 O, and to Ge of the surface", "atoms_like_it_with_itself": 1, "bond_lengths_ang": {"O": [1.18, 1.37], "surface Ge": [2.08]}, "height_over_the_clean_face's_outermost_heavy_atom_ang": 1.4, "doubt": "Its energy was slow to settle, probably as electrons drifted into a level that the hole pulls down. So every functional's value may include some or all of that transfer, and a measured line may be split, or lie higher. ", "binding_energy_eV": {"r²SCAN": 292.01, "HSE06": 292.14, "PBEsol": 291.95}, "shifts": [{"from": "free CO2's C bonded to 2 O", "eV": {"r²SCAN": -5.62, "HSE06": -5.77, "PBEsol": -5.43}, "initial-state_part_in_r²SCAN_eV": -1.22, "final-state_part_in_r²SCAN_eV": -4.4}], "in_r²SCAN": {"bader_charge_without_and_with_the_hole_e": [1.39, 0.51], "species'_gain_of_bader_electrons_with_the_hole": 0.65, "correction_for_the_hole's_images_already_included_eV": 2.45}}, {"line": "O 1s", "atom": "O3", "which_is": "O in CO2, bonded to C", "atoms_like_it_with_itself": 1, "bond_lengths_ang": {"C": [1.18]}, "height_over_the_clean_face's_outermost_heavy_atom_ang": 2.5, "doubt": "Its energy was slow to settle, probably as electrons drifted into a level that the hole pulls down. So every functional's value may include some or all of that transfer, and a measured line may be split, or lie higher. ", "binding_energy_eV": {"r²SCAN": 536.08, "HSE06": 535.97, "PBEsol": 536.13}, "shifts": [{"from": "free CO2's O bonded to C", "eV": {"r²SCAN": -5.37, "HSE06": -5.46, "PBEsol": -5.3}, "initial-state_part_in_r²SCAN_eV": -1.95, "final-state_part_in_r²SCAN_eV": -3.42}], "in_r²SCAN": {"bader_charge_without_and_with_the_hole_e": [-1.15, -0.67], "species'_gain_of_bader_electrons_with_the_hole": 0.52, "correction_for_the_hole's_images_already_included_eV": 2.61}}, {"line": "Ge 3d5/2", "atom": "Ge4", "which_is": "surface Ge bonded to 3 Si, and to C of the species", "atoms_like_it_with_itself": 1, "bond_lengths_ang": {"Si": [2.38, 2.39, 2.4], "species C": [2.08]}, "height_over_the_clean_face's_outermost_heavy_atom_ang": -0.6, "binding_energy_eV": {"r²SCAN": 33.96, "HSE06": 34.03, "PBEsol": 33.97}, "shifts": [{"from": "the substrate's own line", "eV": {"r²SCAN": 0.05, "HSE06": 0.09, "PBEsol": 0.04}, "initial-state_part_in_r²SCAN_eV": -0.06, "final-state_part_in_r²SCAN_eV": 0.11}], "in_r²SCAN": {"bader_charge_without_and_with_the_hole_e": [-0.06, -0.67], "correction_for_the_hole's_images_already_included_eV": 2.26}}, {"line": "Si 2p3/2", "atom": "Si5", "which_is": "surface Si bonded to 3 Ge, and to O of the species", "atoms_like_it_with_itself": 1, "bond_lengths_ang": {"Ge": [2.38, 2.38, 2.38], "species O": [1.73]}, "height_over_the_clean_face's_outermost_heavy_atom_ang": -0.6, "binding_energy_eV": {"r²SCAN": 104.67, "HSE06": 104.69, "PBEsol": 104.71}, "shifts": [{"from": "the substrate's own line", "eV": {"r²SCAN": 0.46, "HSE06": 0.46, "PBEsol": 0.41}, "initial-state_part_in_r²SCAN_eV": 0.27, "final-state_part_in_r²SCAN_eV": 0.19}], "in_r²SCAN": {"bader_charge_without_and_with_the_hole_e": [0.96, 0.27], "correction_for_the_hole's_images_already_included_eV": 2.23}}], "agreement_of_the_functionals": {"shifts_whose_sign_they_agree_on": 4, "shifts_whose_sign_they_disagree_on": 0, "other_shifts_within_0.1_eV_of_zero_in_one_or_more": 1, "their_mean_span": "0.15 eV, or 5% of the shifts' mean size"}, "clean_face's_top_atoms'_binding_energies_in_r²SCAN_eV": ["Ge bonded to Si and 2 Ge, 0.0 Å deep: 33.40", "Si bonded to 3 Ge, 0.9 Å deep: 104.36", "Ge bonded to 2 Si and Ge, 0.0 Å deep: 33.38", "Ge bonded to 3 Si, 0.1 Å deep: 33.32", "Si bonded to Si and 2 Ge, 0.9 Å deep: 104.31", "Si bonded to 2 Si and Ge, 0.9 Å deep: 104.28", "Ge bonded to Si and 3 Ge, 1.5 Å deep: 33.81", "Si bonded to Si and 3 Ge, 1.6 Å deep: 104.17"], "structure": {"about": "In Å, with z along the outward normal. The atoms with lines are numbered, and the rest of the species and the slab's nearest atoms follow.", "cell_ang": [[11.067, 0.0, 0.0], [0.0, 11.067, 0.0], [0.0, 0.0, 22.0]], "atoms": ["O1 0.00 0.00 0.00", "C2 -0.99 0.92 0.25", "O3 -1.37 1.20 1.33", "Ge4 -1.49 1.50 -1.68", "Si5 0.24 -0.14 -1.71", "Ge -0.73 -2.05 -2.76", "Ge 2.17 0.88 -2.66", "Si -0.59 3.44 -2.72", "Si -3.40 0.62 -2.85", "Si -2.00 -0.68 -4.29", "Ge 0.79 2.13 -4.27"]}, "run_times": ["the ground state of a slab in VASP, in PBEsol and then r²SCAN, with its answer to a field (75 atoms): 650 s on 16 vCPUs (AMD EPYC).", "the ground state of a slab in VASP, in PBEsol and then r²SCAN and then HSE06 (75 atoms): 1,536 s on 16 vCPUs (AMD EPYC).", "a core hole of a slab in VASP, in PBEsol and then r²SCAN, 5 runs (75 atoms): 320 to 509 s each on 16 vCPUs (AMD EPYC, Intel Xeon).", "a core hole of a slab in VASP, in PBEsol and then r²SCAN and then HSE06, 5 runs (75 atoms): 570 to 1,050 s each on 16 vCPUs (AMD EPYC)."]}